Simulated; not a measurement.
{"formula": "Na10O3Br4", "space_group": "I4/mmm", "property": "electric field gradients and quadrupole couplings", "method": {"name": "r²SCAN", "program": "dft", "known_error": "In our tests on 74 crystals, 83 quadrupole couplings of various elements lay typically 10% from the measured ones, and within 25% four times in five, though small ones can be far off."}, "notes": ["The gradients are for atoms at rest. Vzz is the tensor's principal value of largest size. A coupling is the size of eQVzz/h, for the isotope's tabulated quadrupole moment Q (Stone, IAEA, INDC(NDS)-0833, 2021). A site's number counts its element's sites in the structure's order.", "The remaining notes are on the crystal's structure and ground state.", "The gap in r²SCAN is typically 20 to 30% too narrow, by our tests."], "values": {"sites": {"Na1": {"Vzz_1e21_V_per_m2": -4.56, "asymmetry": 0.0, "isotope": "23Na", "quadrupole_coupling_size_MHz": 11.5, "highest_NQR_line_MHz": 5.74}, "Na2": {"Vzz_1e21_V_per_m2": -4.4, "asymmetry": 0.0, "isotope": "23Na", "quadrupole_coupling_size_MHz": 11.1, "highest_NQR_line_MHz": 5.53}, "Na3": {"Vzz_1e21_V_per_m2": -2.52, "asymmetry": 0.0, "isotope": "23Na", "quadrupole_coupling_size_MHz": 6.34, "highest_NQR_line_MHz": 3.17}, "Na4": {"Vzz_1e21_V_per_m2": -4.52, "asymmetry": 0.0, "isotope": "23Na", "quadrupole_coupling_size_MHz": 11.4, "highest_NQR_line_MHz": 5.68}, "O1": {"Vzz_1e21_V_per_m2": 0.141, "asymmetry": 0.0, "isotope": "17O", "quadrupole_coupling_size_MHz": 0.087, "highest_NQR_line_MHz": 0.026}, "O2": {"Vzz_1e21_V_per_m2": 0.3, "asymmetry": 0.0, "isotope": "17O", "quadrupole_coupling_size_MHz": 0.183, "highest_NQR_line_MHz": 0.055}, "Br1": {"Vzz_1e21_V_per_m2": -0.191, "asymmetry": 0.0, "Vzz_axis": "along c (towards a neighbouring Na)", "isotope": "79Br", "quadrupole_coupling_size_MHz": 1.43, "highest_NQR_line_MHz": 0.713}, "Br2": {"Vzz_1e21_V_per_m2": -0.099, "asymmetry": 0.0, "Vzz_axis": "along c", "isotope": "79Br", "quadrupole_coupling_size_MHz": 0.742, "highest_NQR_line_MHz": 0.371}}}, "structure": {"cell": {"a": 4.517, "c": 32.961}, "sites": [["Na", "4c", 0, 0.5, 0], ["Na", "4e", 0, 0, 0.069], ["Na", "4e", 0, 0, 0.2062], ["Na", "8g", 0, 0.5, 0.1378], ["O", "2a", 0, 0, 0], ["O", "4e", 0, 0, 0.138], ["Br", "4e", 0, 0, 0.2949], ["Br", "4e", 0, 0, 0.4312]], "relaxed_in": "r²SCAN", "starting_structure": "a calculated one from the Alexandria database"}, "ground_state": {"method": "r²SCAN", "program": "dft", "energy_above_hull_meV_per_atom": 1, "magnetic_order": "none"}, "notes_on_the_results": {"notes": ["By Löwdin's projections, Br1's p orbital along the axis of Vzz holds 1.91 electrons, and the two across it 1.91 each on average; Br2's p orbital along the axis of Vzz holds 1.90 electrons, and the two across it 1.90 each on average. These counts move charge from anions to cations, so they compare only between sites with like neighbours, and to about 0.03 electron. In our tests an imbalance of under 0.2 electron followed the gradient poorly."]}, "run_times": {"this_property": ["r²SCAN single point with electric field gradients (17 atoms, 128 k-points): 33 s on 4 vCPUs (Intel Xeon).", "r²SCAN single point (17 atoms, 128 k-points): 28 s on 4 vCPUs (Intel Xeon).", "Together these used 4.1 vCPU-minutes."]}}